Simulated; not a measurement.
{"material": "amorphous SiO₂/largely crystalline HfO₂ with an oxide layer of Ba", "family": "dipole layers between amorphous silica and largely crystalline hafnia", "design": {"dopant": "Ba", "codopant": null, "share": 50}, "added_cations_1e14_per_cm2": {"Ba": 7.26}, "method": "Learned potentials made this structure. NEP89 quenched the two films, and PET-MAD relaxed them, and then, with every mass set to 25 u, melted the middle of the stack at 5000 K, held it at 3200 K for 4.5 ps, cooled it to 1400 K in 9 ps and then to 100 K, and relaxed it. r²SCAN at 500 eV (PAW, Γ point, dipole correction) then relaxed it for up to 12 steps, towards 0.12 eV/Å. Atoms tagged 0 stayed where the potentials put them, and those tagged 2 moved as one body. The undoped stacks' and crystalline oxides' values were calculated beforehand in the DFT code, with the same PAW files. A threshold shift is the vacuum step of a blank, which is the same stack with a layer of HfO₂, less this stack's.", "check_against_measurements": "This method missed its check: for six elements, differences between mean shifts were 0.32 V off, where 0.25 was allowed and predicting no change gives 0.44. That supports a large change's direction, and not its size. The other quantities are unchecked. No measured shift was compared for Ba.", "limits": "There is no silicon channel, gate metal or fixed charge, and the layer was put at the interface by hand. The potentials have no explicit long-range electrostatics. PET-MAD's energies favour large dipoles more than r²SCAN's do, so it probably exaggerates differences between layers. The slab's free faces can set its gap. The melt's height is fixed by an assumed volume for each oxide, which the added thickness mostly repeats.", "note": "This is one small glass. Its step scatters from glass to glass by 0.6 to 1.2 V, depending on the layer, so only the mean of many is a prediction. A state's shares are as the DFT code divides it among the atoms, and another division would give other shares.", "zero_of_the_shifts": "The blank only adds HfO₂ to HfO₂, which should shift nothing, yet its vacuum step lies 0.26 ± 0.05 V from that of the stack with no layer, for an unknown cause. So the zero of these shifts is unsure by about that much, and those from the blank were mostly more negative than the measured ones.", "threshold_shift_of_all_cells_V": {"mean": -1.329, "standard_error": 0.079, "cells": 126, "mean_from_the_stack_with_no_layer": -1.066}, "r2SCAN": {"vacuum_step_hafnia_less_silica_eV": 0.421, "slab_gap_eV": 3.52, "highest_filled_state_shares": {"O": 0.95, "Si": 0.0, "Hf": 0.05, "Ba": 0.0}, "lowest_empty_state_shares": {"O": 0.57, "Si": 0.41, "Hf": 0.0, "Ba": 0.02}, "threshold_shift_V": -0.875, "largest_force_left_eV_per_angstrom": 0.116, "dopants": {"Ba": {"effective_coordination_number": 5.37, "oxygen_bond_angstrom": 2.689, "share_of_its_oxygens_on_Si": 0.71, "share_of_its_oxygens_on_Hf": 0.45}}, "Si_O_Si_bridges": 38, "oxygens_on_one_Si": 19, "O_O_bonds": 0}, "structure_from_the_learned_potentials": {"cell_angstrom": [10.5, 10.5, 30.0], "elements": "O O Si Si Si O O O Si O O Si O O Si O Si O Si Si O O O O O Si O Si O O O O Si O Si Si O O Si O O O O Si O O O O O O Si O O Si O O O O O O Si O Si O Si Si O O O Si Si O O O O O O O Hf O O Hf O Hf O Hf Hf O Hf O Hf Hf O O Hf O O O Hf O O O O O O Hf O O Hf O O Hf O O Hf O Hf O Hf O Hf Hf Hf O Hf O Hf O O O Hf O O O O O O O O O Hf O O Hf O Ba O Ba Ba O Ba O O O Ba O Ba O Ba Ba", "tags": "1110001110011001101110100001111000000010001001111010111100111110101110002211112111212211122112112221222112211121111121111221221112121211221111121111111111111111", "positions_angstrom": [[4.503, 10.031, 11.088], [9.659, 0.682, 10.766], [4.215, 6.329, 12.101], [5.177, 0.056, 6.949], [10.236, 8.836, 7.335], [8.065, 0.122, 8.648], [1.723, 0.521, 16.86], [0.146, 9.716, 14.931], [6.686, 2.397, 11.083], [1.141, 4.42, 7.728], [4.697, 5.555, 5.768], [4.329, 4.676, 14.722], [3.113, 7.718, 17.475], [2.021, 5.082, 5.364], [1.091, 3.98, 6.162], [3.586, 10.384, 13.516], [4.69, 9.539, 12.724], [6.965, 6.523, 6.912], [9.083, 10.042, 9.787], [4.814, 4.541, 9.605], [1.245, 6.343, 9.558], [5.476, 10.496, 8.512], [6.299, 8.566, 10.061], [4.266, 1.364, 6.55], [8.49, 2.088, 6.919], [3.159, 6.142, 5.894], [2.283, 10.496, 5.578], [5.756, 10.113, 10.063], [2.645, 6.228, 11.976], [0.219, 2.499, 9.388], [4.949, 5.798, 10.67], [9.384, 10.019, 6.539], [2.674, 8.983, 6.092], [4.204, 9.258, 6.669], [2.622, 1.268, 6.562], [8.585, 3.684, 6.575], [8.774, 4.814, 7.756], [2.877, 6.382, 7.481], [1.617, 1.726, 9.459], [6.706, 0.15, 6.342], [2.934, 7.616, 5.21], [1.292, 8.655, 6.924], [1.012, 8.945, 12.622], [8.154, 0.487, 7.07], [1.854, 2.555, 5.984], [8.617, 8.9, 10.819], [3.196, 4.401, 9.262], [6.662, 0.796, 10.699], [5.502, 3.211, 10.255], [9.471, 7.399, 7.142], [2.766, 0.584, 18.086], [7.084, 4.106, 5.984], [7.628, 6.834, 11.924], [9.675, 2.34, 10.736], [8.17, 2.879, 10.453], [6.101, 9.811, 13.435], [10.009, 3.853, 5.729], [5.543, 4.683, 8.132], [10.348, 3.004, 12.001], [8.106, 6.774, 9.318], [7.551, 7.642, 10.564], [5.7, 4.195, 15.415], [0.952, 8.471, 14.137], [2.164, 1.002, 8.122], [2.56, 6.966, 16.15], [2.068, 5.464, 8.544], [8.682, 3.054, 18.838], [2.188, 1.202, 10.781], [4.833, 5.425, 13.312], [8.352, 6.4, 7.774], [6.032, 5.204, 6.658], [10.206, 9.215, 8.915], [9.411, 3.276, 23.145], [1.905, 10.137, 22.527], [9.924, 1.729, 21.172], [4.575, 1.286, 21.144], [2.811, 8.005, 20.941], [2.29, 8.079, 14.995], [3.348, 8.537, 22.975], [7.824, 8.862, 20.976], [10.1, 4.95, 21.175], [10.424, 10.144, 16.902], [9.989, 8.621, 24.79], [5.906, 3.698, 21.83], [1.936, 1.542, 24.451], [3.116, 1.501, 22.789], [9.914, 3.394, 17.192], [5.025, 5.678, 21.91], [9.024, 8.443, 19.291], [4.165, 3.319, 22.941], [8.722, 1.358, 22.941], [0.623, 0.075, 20.822], [9.937, 4.345, 15.414], [6.846, 4.693, 23.686], [6.002, 10.456, 21.828], [2.207, 5.05, 20.71], [9.802, 6.971, 22.904], [7.248, 7.684, 24.716], [5.973, 6.557, 23.765], [5.3, 9.227, 20.242], [9.916, 10.112, 22.65], [1.54, 3.493, 22.652], [2.017, 8.589, 24.605], [6.864, 2.025, 22.464], [2.115, 10.165, 19.299], [0.662, 6.863, 24.365], [1.759, 6.752, 22.666], [4.87, 6.92, 19.23], [9.809, 6.364, 16.072], [1.327, 6.05, 16.583], [1.928, 4.968, 24.674], [5.163, 1.691, 19.223], [7.609, 4.557, 21.141], [5.357, 3.542, 19.85], [8.677, 5.089, 19.521], [8.032, 6.944, 15.358], [8.755, 5.18, 22.906], [10.493, 7.139, 14.22], [0.828, 3.309, 20.676], [4.206, 10.294, 17.986], [0.933, 6.72, 20.828], [3.059, 5.113, 22.966], [0.548, 3.325, 24.346], [10.091, 6.581, 19.337], [8.418, 8.48, 23.311], [9.931, 1.36, 24.633], [3.685, 8.602, 19.22], [6.38, 1.648, 17.589], [7.86, 9.555, 17.931], [7.415, 10.274, 23.309], [6.159, 7.384, 20.738], [9.952, 5.151, 24.686], [10.047, 8.211, 17.261], [5.432, 8.328, 22.528], [7.468, 6.812, 22.336], [0.809, 3.566, 18.643], [3.977, 6.704, 24.027], [4.343, 10.461, 23.213], [3.288, 2.085, 18.394], [0.167, 8.591, 20.614], [8.032, 1.044, 18.485], [6.906, 0.885, 20.103], [7.558, 6.83, 19.28], [0.723, 10.21, 24.239], [3.79, 5.954, 15.693], [1.692, 1.512, 13.467], [1.981, 1.685, 20.999], [2.229, 8.631, 10.519], [6.209, 7.594, 16.903], [8.886, 5.154, 17.501], [0.342, 5.601, 11.907], [6.617, 2.622, 12.65], [3.328, 3.441, 14.508], [4.531, 7.908, 12.423], [8.367, 8.866, 13.523], [9.939, 10.474, 19.031], [7.535, 4.795, 13.708], [9.398, 1.425, 16.754], [5.395, 1.557, 14.932], [3.443, 4.742, 18.372]]}, "structure_after_r2SCAN": {"cell_angstrom": [10.5, 10.5, 30.0], "elements": "O O Si Si Si O O O Si O O Si O O Si O Si O Si Si O O O O O Si O Si O O O O Si O Si Si O O Si O O O O Si O O O O O O Si O O Si O O O O O O Si O Si O Si Si O O O Si Si O O O O O O O Hf O O Hf O Hf O Hf Hf O Hf O Hf Hf O O Hf O O O Hf O O O O O O Hf O O Hf O O Hf O O Hf O Hf O Hf O Hf Hf Hf O Hf O Hf O O O Hf O O O O O O O O O Hf O O Hf O Ba O Ba Ba O Ba O O O Ba O Ba O Ba Ba", "tags": "1110001110011001101110100001111000000010001001111010111100111110101110002211112111212211122112112221222112211121111121111221221112121211221111121111111111111111", "positions_angstrom": [[4.413, 10.014, 11.026], [9.604, 0.672, 10.778], [4.146, 6.283, 11.991], [5.177, 0.056, 6.949], [10.236, 8.836, 7.335], [8.065, 0.122, 8.648], [1.547, 0.391, 16.542], [0.027, 9.64, 14.624], [6.61, 2.337, 11.023], [1.141, 4.42, 7.728], [4.697, 5.555, 5.768], [4.262, 4.634, 14.554], [2.872, 7.644, 17.195], [2.021, 5.082, 5.364], [1.091, 3.98, 6.162], [3.355, 10.311, 13.392], [4.507, 9.493, 12.658], [6.965, 6.523, 6.912], [9.064, 10.022, 9.792], [4.787, 4.517, 9.574], [1.19, 6.366, 9.479], [5.476, 10.496, 8.512], [6.223, 8.525, 10.008], [4.266, 1.364, 6.55], [8.49, 2.088, 6.919], [3.159, 6.142, 5.894], [2.283, 10.496, 5.578], [5.697, 10.072, 10.053], [2.591, 6.115, 11.824], [0.116, 2.422, 9.292], [4.941, 5.8, 10.58], [9.384, 10.019, 6.539], [2.674, 8.983, 6.092], [4.204, 9.258, 6.669], [2.622, 1.268, 6.562], [8.585, 3.684, 6.575], [8.774, 4.814, 7.756], [2.877, 6.382, 7.481], [1.535, 1.695, 9.437], [6.706, 0.15, 6.342], [2.934, 7.616, 5.21], [1.292, 8.655, 6.924], [0.835, 8.704, 12.318], [8.154, 0.487, 7.07], [1.854, 2.555, 5.984], [8.53, 8.89, 10.788], [3.175, 4.401, 9.237], [6.618, 0.73, 10.689], [5.423, 3.159, 10.216], [9.471, 7.399, 7.142], [2.607, 0.434, 17.753], [7.084, 4.106, 5.984], [7.52, 6.809, 11.875], [9.586, 2.322, 10.659], [8.071, 2.828, 10.36], [5.9, 9.772, 13.396], [10.009, 3.853, 5.729], [5.543, 4.683, 8.132], [10.248, 3.054, 11.884], [8.093, 6.768, 9.306], [7.481, 7.626, 10.53], [5.606, 4.179, 15.306], [0.79, 8.365, 13.869], [2.164, 1.002, 8.122], [2.406, 6.876, 15.864], [2.068, 5.464, 8.544], [8.537, 2.879, 18.521], [2.099, 1.238, 10.779], [4.804, 5.36, 13.156], [8.352, 6.4, 7.774], [6.032, 5.204, 6.658], [10.206, 9.215, 8.915], [9.237, 3.089, 22.798], [1.731, 9.95, 22.179], [9.747, 1.549, 20.827], [4.403, 1.103, 20.798], [2.648, 7.849, 20.618], [2.141, 7.961, 14.687], [3.174, 8.35, 22.628], [7.674, 8.672, 20.637], [9.918, 4.772, 20.829], [10.248, 10.002, 16.624], [9.816, 8.433, 24.443], [5.732, 3.503, 21.5], [1.762, 1.355, 24.104], [2.943, 1.313, 22.441], [9.768, 3.225, 16.862], [4.857, 5.495, 21.562], [8.856, 8.264, 18.97], [3.991, 3.132, 22.594], [8.548, 1.17, 22.594], [0.452, -0.1, 20.492], [9.854, 4.203, 15.115], [6.672, 4.506, 23.339], [5.83, 10.268, 21.495], [2.031, 4.871, 20.376], [9.628, 6.783, 22.557], [7.074, 7.496, 24.369], [5.799, 6.37, 23.418], [5.166, 9.039, 19.89], [9.742, 9.925, 22.303], [1.366, 3.305, 22.305], [1.843, 8.401, 24.258], [6.686, 1.829, 22.115], [1.952, 10.019, 18.965], [0.488, 6.676, 24.018], [1.585, 6.565, 22.319], [4.671, 6.747, 18.893], [9.698, 6.24, 15.867], [1.22, 5.883, 16.249], [1.754, 4.78, 24.327], [4.99, 1.512, 18.893], [7.428, 4.372, 20.792], [5.188, 3.358, 19.517], [8.489, 4.909, 19.181], [7.909, 6.807, 15.157], [8.582, 4.993, 22.559], [10.311, 7.056, 14.026], [0.648, 3.124, 20.341], [4.053, 10.152, 17.668], [0.747, 6.53, 20.494], [2.885, 4.926, 22.619], [0.374, 3.138, 23.999], [9.906, 6.398, 18.984], [8.244, 8.293, 22.964], [9.758, 1.173, 24.286], [3.52, 8.464, 18.919], [6.239, 1.5, 17.271], [7.801, 9.412, 17.521], [7.241, 10.086, 22.962], [5.976, 7.177, 20.4], [9.778, 4.964, 24.339], [9.968, 8.053, 16.96], [5.258, 8.141, 22.181], [7.294, 6.626, 21.99], [0.658, 3.406, 18.306], [3.804, 6.516, 23.679], [4.17, 10.274, 22.866], [3.137, 1.938, 18.03], [0.009, 8.408, 20.262], [7.881, 0.901, 18.177], [6.738, 0.684, 19.758], [7.377, 6.663, 18.925], [0.55, 10.023, 23.892], [3.702, 5.934, 15.455], [1.528, 1.562, 13.423], [1.809, 1.512, 20.649], [2.223, 8.582, 10.366], [6.012, 7.381, 16.614], [8.705, 4.957, 17.163], [0.217, 5.654, 11.786], [6.534, 2.539, 12.587], [3.25, 3.412, 14.345], [4.393, 7.869, 12.332], [8.166, 8.808, 13.508], [9.781, 10.321, 18.719], [7.49, 4.695, 13.58], [9.234, 1.276, 16.414], [5.24, 1.512, 14.789], [3.254, 4.584, 18.056]]}, "run_times": ["melt and quench of 2 cells with the learned potential PET-MAD, 64 runs (160 atoms): 2,282 to 7,462 s each on 4 vCPUs (AMD EPYC, Intel Xeon).", "r²SCAN relaxation, 126 runs (160 atoms): 100 to 864 s each on 16 vCPUs (AMD EPYC, Intel Xeon).", "HSE06 single point, 4 runs (160 atoms): 441 to 710 s each on 16 vCPUs (AMD EPYC, Intel Xeon)."]}